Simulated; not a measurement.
{"formula": "Ga2Te5", "space_group": "C2/m", "property": "lattice thermal conductivity", "of": {"temperature_K": 300}, "method": {"name": "the phonons' Boltzmann equation with three-phonon, four-phonon and isotope scattering, and wave-like tunnelling between branches, on forces from r²SCAN+rVV10", "program": "The DFT code, phono3py 4.13 and FourPhonon 1.3, with our own scripts for the force constants", "known_error": "In our test of r²SCAN+rVV10 near 300 K on 14 crystals of layers or chains, and none of molecules, it was typically a factor of 1.4 from the measured value, and mostly too high."}, "notes": ["The conductivity is a mean over directions, for the perfect lattice as it is at 0 K, whether or not that survives to this temperature.", "The force constants were fitted to the forces in 206 randomly displaced supercells, with Born charges found by perturbation theory with r²SCAN.", "Across weak bonds the value is the least sure: in three layered crystals, other random supercells moved it by 11 to 24%, and the ratio of the best direction to the worst by up to 37%.", "The strongest bonds set the cubic forces' share, which says little of a loosely held atom.", "The carriers' medians are weighted by the heat that each mode carries, and that of the free path needn't be the product of the other two. These medians follow whichever modes still carry the heat, so more scattering can raise them.", "The carriers' speed along a direction is only its part that way, and the figures that name no direction are of the mean.", "Branches are counted from the lowest at each wavevector.", "The phonons' mesh has 1,710 wavevectors, and a listed mode's share of the heat is that of all its equivalent wavevectors together. The modes nearest Γ also stand for the longer waves that the mesh misses, so their shares, and those of the lowest frequencies, depend on the mesh.", "Tunnelling between branches is in the conductivity, and is left out of the shares of the heat and of the medians.", "An element's sites are numbered in the order in which the structure lists them.", "Wavevectors q are in the reciprocal axes of the conventional cell.", "The values leave out spin–orbit coupling.", "The remaining notes are on the crystal's structure and ground state.", "Without spin–orbit coupling, a narrow gap in r²SCAN+rVV10 of a compound of Sb, Te, Hg or Tl can be too wide as well as too narrow."], "caution": "The crystal's structure or ground state is in some doubt; see the notes after the results.", "values": {"conductivity_W_per_m_K": 2.7, "conductivity_by_axis_W_per_m_K": {"a": 0.8, "b": 5.8, "c": 1.1}, "principal_conductivities_W_per_m_K": [0.76, 1.5, 5.8], "isotopically_pure_conductivity_W_per_m_K": 2.7, "conductivity_in_100_nm_grains_W_per_m_K": 1.9, "conductivity_by_axis_within_one_100_nm_grain_W_per_m_K": {"a": 0.47, "b": 4.4, "c": 0.71}, "frequency_below_which_heat_is_carried_in_100_nm_grains_cm-1": {"50%": 42, "90%": 98}, "percent_of_heat_by_the_lowest_three_branches_in_100_nm_grains": 55, "lattice_thermal_diffusivity_mm2_per_s": 2.2, "isochoric_heat_capacity_MJ_per_m3_K": 1.25, "heat_carriers": {"median_free_path_nm": 24, "median_speed_km_per_s": 1.4, "median_lifetime_ps": 17, "percent_of_heat_capacity_that_carries_half_the_heat": 3.2}, "heat_carriers_along_the_best_direction": {"median_speed_km_per_s": 1.3, "median_lifetime_ps": 15, "percent_of_heat_capacity_that_carries_half_the_heat": 3.9}, "heat_carriers_along_the_worst_direction": {"median_speed_km_per_s": 0.84, "median_lifetime_ps": 40, "percent_of_heat_capacity_that_carries_half_the_heat": 0.29}, "frequency_below_which_heat_is_carried_cm-1": {"50%": 34, "90%": 87}, "percent_of_heat_by_frequency_cm-1": {"0 to 20": 26, "20 to 40": 32, "40 to 60": 20, "60 to 80": 9, "80 to 100": 6, "100 to 120": 2, "over 120": 5}, "percent_of_heat_by_branch": {"1": 19, "2": 23, "3": 24, "4": 6, "5": 7, "6": 4, "7 to 21": 17}, "modes_that_carry_the_most_heat": [{"branch": 3, "at": "q = (0, 1/19, 1/9)", "equivalent_wavevectors": 4, "frequency_cm-1": 19, "speed_km_per_s": 3.2, "lifetime_ps": 55, "percent_of_heat": 1.5}, {"branch": 3, "at": "q = (0, 0, 1/9)", "equivalent_wavevectors": 2, "frequency_cm-1": 11, "speed_km_per_s": 2.5, "lifetime_ps": 140, "percent_of_heat": 1.4}, {"branch": 3, "at": "q = (1/5, 1/19, −1/9)", "equivalent_wavevectors": 4, "frequency_cm-1": 18, "speed_km_per_s": 3.0, "lifetime_ps": 53, "percent_of_heat": 1.4}, {"branch": 3, "at": "q = (1/5, 1/19, 0)", "equivalent_wavevectors": 4, "frequency_cm-1": 19, "speed_km_per_s": 2.7, "lifetime_ps": 62, "percent_of_heat": 1.3}, {"branch": 3, "at": "q = (0, 1/19, 0)", "equivalent_wavevectors": 2, "frequency_cm-1": 15, "speed_km_per_s": 3.4, "lifetime_ps": 74, "percent_of_heat": 1.2}, {"branch": 2, "at": "q = (0, 0, 1/9)", "equivalent_wavevectors": 2, "frequency_cm-1": 9, "speed_km_per_s": 2.0, "lifetime_ps": 170, "percent_of_heat": 1.0}, {"branch": 2, "at": "q = (0, 1/19, 1/9)", "equivalent_wavevectors": 4, "frequency_cm-1": 11, "speed_km_per_s": 1.9, "lifetime_ps": 96, "percent_of_heat": 0.9}, {"branch": 1, "at": "q = (1/5, 1/19, −1/9)", "equivalent_wavevectors": 4, "frequency_cm-1": 10, "speed_km_per_s": 1.7, "lifetime_ps": 100, "percent_of_heat": 0.9}], "heat_capacity_weighted_anharmonic_linewidth_percent_of_frequency": 2.0, "cubic_forces_at_classical_thermal_displacements_percent_of_harmonic": 19, "four_phonon_percent_of_heat_carrying_phonons_scattering": 10, "tunnelling_percent_of_conductivity": 2}, "structure": {"cell": {"a": 13.363, "b": 4.172, "c": 9.955, "beta": 126.14}, "sites": [["Ga", "4i", 0.3773, 0, 0.5954], ["Te", "2a", 0, 0, 0], ["Te", "4i", 0.1819, 0, 0.6084], ["Te", "4i", 0.4085, 0, 0.1226]], "relaxed_in": "r²SCAN+rVV10", "starting_structure": "a calculated one from the Alexandria database"}, "ground_state": {"method": "r²SCAN+rVV10", "program": "dft", "energy_above_hull_meV_per_atom": 7, "magnetic_order": "none"}, "notes_on_the_results": {"notes": ["The direction of the lowest principal value lies 13° from a.", "The conductivity would be 15% higher without four-phonon scattering, and 7% lower in the relaxation-time approximation.", "Our own correction for the longest sound waves, which phono3py's mesh samples poorly, gives 7% of the conductivity.", "The grains' walls are taken to scatter every phonon. The conductivity in grains includes 0.06 W/(m K) of tunnelling, which was calculated again with the walls' scattering added to the modes' widths. The values by axis within one grain include tunnelling.", "By the fitted force constants, the lowest optical mode at Γ is 44 cm⁻¹, moving the atoms mostly along b, with 84% of its kinetic energy on Te (44% on Te1 and 28% on Te2) and 16% on Ga; and the lowest mode of the waves that double the cell, at q = (1, 0, 1/2), is 17 cm⁻¹, moving the atoms mostly along b, with 80% of its kinetic energy on Te (35% on Te2 and 31% on Te1) and 20% on Ga. Under 40 cm⁻¹ the fit can be off by tens of cm⁻¹, and can hide a weak instability. A mode can be low because its atoms are heavy, so these shares needn't show which atom is held most loosely.", "A separate calculation of its harmonic spectrum, by frozen waves, found no imaginary mode at its own wavevectors.", "The remaining notes are on the crystal's structure and ground state.", "The crystal lies 7 meV per atom above another structure of this formula, one from the Materials Project in space group I4/m."]}, "run_times": {"this_property": ["Drawing of randomly displaced supercells: 1 s on 4 vCPUs (AMD EPYC).", "r²SCAN+rVV10 single point, 138 runs: from 6 s (28 atoms, 2×2×2 k-mesh) to 22 s (35 atoms, 18 k-points) on 16 vCPUs (AMD EPYC), summing to 26 min.", "r²SCAN+rVV10 single point, 72 runs: from 15 s (21 atoms, 2×2×2 k-mesh) to 26 s (21 atoms, 12 k-points) on 4 vCPUs (AMD EPYC), summing to 25 min.", "r²SCAN DFPT permittivity and Born charges with their ground state (7 atoms, 108 k-points, 375-point k-mesh for the density and further k-points of its own for the field's response): 70 s on 16 vCPUs (AMD EPYC).", "phono3py and FourPhonon, phonon Boltzmann transport with three-phonon scattering and randomly sampled four-phonon processes, after a fit of force constants to given forces (7 atoms, 1,710 three-phonon q-points): 7.4 min on 16 vCPUs (AMD EPYC).", "Together these used 11 vCPU-hours."]}}